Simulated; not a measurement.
{"formula": "Cs2Rb2BeAs2", "space_group": "R-3m", "property": "orbital make-up of the electronic states", "method": {"name": "r²SCAN+rVV10, with Löwdin's projections of the states", "program": "our DFT code", "known_error": "In our tests on 61 crystals, our DFT code and VASP agreed within 0.05 eV on a centre and 1 point on a share nine times in ten, but another choice of orbitals often changes a share by 10 to 60% of itself, and typically moves a centre by 0.1 eV, or by 0.3 for an early metal's d and 0.7 for a metal's p."}, "notes": ["Our DFT code projects the states on free atoms' orbitals, made orthogonal by Löwdin's method, and our own script averages over energy, so counts and shares are approximate.", "A shell's centre is the mean energy of the middle 80% of its filled states, over all its element's atoms, and its marks are the means around their 10% and 90% points. Its count includes its share of the bonds, so a formally empty shell has one too.", "Energies are from the valence-band top, and states are counted down to −17 eV. A shell may have gaps between its marks, so its centre is a mean and needn't be a level. Weight in a distant band can pull a mark far out, and the centre too.", "The shares of the highest filled and the lowest empty state are means over any states that are degenerate with them. Those within 0.3 eV can differ, since a flatter band nearby can outweigh that state.", "The empty d shell of Cs isn't projected on, so the other atoms' shares take in part of that weight.", "These states are calculated without spin–orbit coupling, which would split Cs 5p and Rb 4p."], "caution": "Some of these results are doubtful; see the notes after them.", "values": {"filled_shells": {"Cs 5p": {"electrons_per_atom": 6.0, "centre_eV": -9.44, "lower_mark_eV": -10.0, "upper_mark_eV": -8.9}, "Rb 4p": {"electrons_per_atom": 6.0, "centre_eV": -12.04, "lower_mark_eV": -12.2, "upper_mark_eV": -11.9}, "As 4s": {"electrons_per_atom": 1.6, "centre_eV": -9.15, "lower_mark_eV": -10.0, "upper_mark_eV": -7.0}, "As 4p": {"electrons_per_atom": 4.4, "centre_eV": -0.91, "lower_mark_eV": -2.3, "upper_mark_eV": -0.2}}, "shares_within_0.3_eV_of_the_valence_band_top_percent": {"As 4p": 91, "the rest": 9}, "shares_within_0.3_eV_of_the_conduction_band_bottom_percent": {"As 4s": 17, "As 4p": 3, "the rest": 80}, "shares_of_the_highest_filled_state_percent": {"As 4p": 94, "the rest": 6}, "shares_of_the_lowest_empty_state_percent": {"As 4s": 19, "the rest": 81}}, "structure": {"cell": {"a": 5.933, "c": 27.562}, "sites": [["Cs", "6c", 0, 0, 0.2074], ["Rb", "6c", 0, 0, 0.3688], ["Be", "3a", 0, 0, 0], ["As", "6c", 0, 0, 0.075]], "relaxed_in": "r²SCAN+rVV10", "starting_structure": "a calculated one from the Open Quantum Materials Database"}, "ground_state": {"method": "r²SCAN+rVV10", "program": "our DFT code", "energy_above_hull_meV_per_atom": 2, "magnetic_order": "none"}, "notes_on_the_results": {"notes": ["The highest energy at which Cs 5p holds most of the states is −8.94 eV, with no empty range between that and the next filled states. The highest energy at which Rb 4p holds most of the states is −11.84 eV, and the next band begins 1.75 eV above that.", "The rest of the states lies in shells that aren't named, such as most elements' outer s, or in no orbital, as between the atoms. At the conduction-band bottom it is so large that the named shells are a poor description. Most metals' empty p shells aren't projected on, so their neighbours' counts and shares take in part of that weight.", "The remaining notes are on the crystal's structure and ground state.", "At its size, the gap in r²SCAN+rVV10 is typically 20 to 40% too narrow, by our tests, and can be under half the real one."]}, "run_times": {"this_property": ["Our DFT code, r²SCAN+rVV10 single point with density of states (7 atoms, 5×5×5 k-mesh, 11×11×11 k-mesh for the density of states): 26 s on 16 vCPUs (Intel Xeon)."]}}